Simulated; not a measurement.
{"series": "The resistivity of W paired with a vacancy or a displaced atom in conductors for wiring", "what_changes": "the conductor, and the pair", "about": "These values are gathered from the members' own records, and the series may have further members that aren't given here. A pair of members is compared in the methods that have both. The methods disagree on it if two put it in opposite orders, each by more than any stated margin, and it's otherwise too close to tell if one is within that margin. Signs are counted likewise. A percentage is null where the mean size is within the margin. Agreement between methods doesn't show that they're right.", "quantities": [{"quantity": "the added resistivity in the dilute limit, in µΩ·cm per at.%, as a mean over directions", "methods_and_checks": ["The cold residual resistivity of a lone relaxed defect, by plane-wave PAW DFT, with no spin–orbit coupling. This method passed its lab check on elemental metals. The main method differed from the measured residual resistivities of 67 solutes and vacancies, in 12 elemental metals, by 30% on average, where our limit for passing is 35%. The 6 vacancies were off by a factor of 1.6 on average (5 too high), and the 12 solutes in cobalt by a factor of 1.6 on average (11 too low). The worst was a magnetic solute, too low by a factor of 4.9 in r²SCAN, but within a quarter in three other functionals. The main method differed from 6 less certain values, among them Ru's only two, by a factor of 2.3 on average. We found no measurement for Rh, Ir or a compound."], "members": [{"member": "CoSi2: W in a hole 2.6 Å from a vacancy on the Co site", "note": "In r²SCAN the pair is hardly bound, if at all, as its energy is +0.07 eV against two separate defects, W on the Si site and Si on the Co site.", "r²SCAN": 23.7, "PBEsol": 23.3, "RPBE": 23.7, "LAK": 24.2}, {"member": "Ni2Al3: W in a hole 2.9 Å from a vacancy on the Ni site", "r²SCAN": 52.9, "PBEsol": 49.9, "RPBE": 50.8, "LAK": 54.1}, {"member": "NiSi2: W in a hole 2.4 Å from a vacancy on the Si site", "note": "By our own energies silicon separates from this compound before it reaches its exact composition. Even beside silicon, Ni would occupy more than 2% of the Si sites at 400 °C in r²SCAN and RPBE, though not in PBEsol, so the real crystal may never be dilute in its defects.", "r²SCAN": 31.2, "PBEsol": 28.2, "RPBE": 27.5, "LAK": 32.9}], "agreement": {"margin": 0.1, "all methods": {"on_each_member's_sign": {"agree": 3, "disagree": 0}, "on_each_pair's_order": {"agree": 3, "disagree": 0}}, "PBEsol against r²SCAN": {"on_each_member's_sign": {"agree": 3, "disagree": 0}, "on_each_pair's_order": {"agree": 3, "disagree": 0}, "mean_difference": -2.13, "mean_absolute_difference_as_percent_of_the_mean_size": 5.9, "mean_absolute_difference_in_changes_between_members_as_percent_of_their_mean_size": 8.9}, "RPBE against r²SCAN": {"on_each_member's_sign": {"agree": 3, "disagree": 0}, "on_each_pair's_order": {"agree": 3, "disagree": 0}, "mean_difference": -1.93, "mean_absolute_difference_as_percent_of_the_mean_size": 5.4, "mean_absolute_difference_in_changes_between_members_as_percent_of_their_mean_size": 12.7}, "LAK against r²SCAN": {"on_each_member's_sign": {"agree": 3, "disagree": 0}, "on_each_pair's_order": {"agree": 3, "disagree": 0}, "mean_difference": 1.13, "mean_absolute_difference_as_percent_of_the_mean_size": 3.2, "mean_absolute_difference_in_changes_between_members_as_percent_of_their_mean_size": 4.1}}}]}